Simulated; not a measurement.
{"formula": "ZrAuZn11", "space_group": "C2/m", "property": "relaxed structure and formation energy", "method": {"name": "r²SCAN", "program": "dft", "known_error": "On alloys and other crystals with few anions or none in our tests, it missed measured formation enthalpies by 0.05 eV per atom and volumes by 1.5% on average. Its competing phases and elements may have used any of our builds. Put on one zero, their energies agreed within 0.13 meV per atom in nine of ten, but about one magnetic run in fifty ended in another state."}, "notes": ["A learned potential took the relaxation's first steps, and DFT finished it. No distortion of lower symmetry was looked for, except any that an order of spins or orbitals brings, so the crystal may be unstable against one.", "The values with spin–orbit coupling rest on a further run, with no atom moved. All the others leave it out.", "The hull is built from a list of measured and predicted phases of these elements, in the same method. Most of those were relaxed by a learned potential and then loosely by DFT, which in a few left the potential's cell as it was.", "In our tests the cohesive energies of 22 transition metals missed by 0.4 eV per atom on average, and a compound carries its elements' errors in proportion.", "The states at the Fermi level are averaged over about 0.1 eV.", "A label such as Zn1 counts that element's sites, in the structure's order.", "The formation energy is relative to ω-Zr (lower in r²SCAN than its usual form), fcc Au and hcp Zn.", "Our list of phases has no other structure of this formula, so none was compared."], "structure": {"cell": {"a": 5.17, "b": 12.232, "c": 6.672, "beta": 112.65}, "sites": [["Zr", "2a", 0, 0, 0], ["Au", "2c", 0, 0, 0.5], ["Zn", "2d", 0, 0.5, 0.5], ["Zn", "4e", 0.25, 0.25, 0], ["Zn", "8j", 0.0946, 0.3931, 0.2082], ["Zn", "8j", 0.1806, 0.1777, 0.3489]], "relaxed_in": "r²SCAN", "before_relaxation": {"source": "a calculated one from the Alexandria database", "space_group": "C2/m", "cell": {"a": 5.267, "b": 12.4, "c": 6.75, "beta": 112.85}, "sites": [["Zr", "2a", 0, 0, 0], ["Au", "2c", 0, 0, 0.5], ["Zn", "2d", 0, 0.5, 0.5], ["Zn", "4e", 0.25, 0.25, 0], ["Zn", "8j", 0.0937, 0.3931, 0.2078], ["Zn", "8j", 0.1777, 0.1774, 0.349]]}}, "values": {"formation_energy_eV_per_atom": -0.175, "energy_above_hull_meV_per_atom": 19, "cohesive_energy_eV_per_atom": 2.12, "band_gap_eV": 0.0, "states_at_fermi_level_per_eV_per_atom": 0.21, "unenhanced_sommerfeld_coefficient_mJ_per_K2_per_mol_of_atoms": 0.49, "density_g_per_cm3": 8.59, "volume_Å3_per_atom": 14.98, "magnetic_order": "none", "formation_energy_with_spin_orbit_eV_per_atom": -0.18, "band_gap_with_spin_orbit_eV": 0.0, "states_at_fermi_level_with_spin_orbit_per_eV_per_atom": 0.21, "dimensions_of_bonding": 3, "is_polar": false, "nearest_neighbours_Å": {"Zn–Zn": 2.5, "Au–Zn": 2.59, "Zr–Zn": 3.06}, "neighbours": {"Zr": "18 Zn at 3.06 to 3.34 Å and 2 Au at 3.34 Å", "Au": "10 Zn (2 at 2.59, 4 at 2.60 and 4 at 2.71 Å) and 2 Zr at 3.34 Å [icosahedron]", "Zn1": "8 Zn (4 at 2.54 and 4 at 2.68 Å), 2 Au at 2.59 Å and 2 Zr at 3.34 Å [icosahedron]", "Zn2": "10 Zn at 2.50 to 2.68 Å and 2 Zr at 3.32 Å [icosahedron]", "Zn3": "9 Zn at 2.50 to 2.94 Å, 1 Au at 2.60 Å and 2 Zr at 3.13 and 3.21 Å", "Zn4": "12 Zn at 2.57 to 3.23 Å, 1 Au at 2.71 Å and 1 Zr at 3.06 Å"}, "lowest_mixture_of_other_formulas": [{"formula": "Zr5Zn39", "space_group": "C2/m", "share_of_atoms": 0.645, "formation_energy_eV_per_atom": -0.203, "structure_is_from": "the Materials Project"}, {"formula": "AuZn3", "space_group": "Pm-3n", "share_of_atoms": 0.308, "formation_energy_eV_per_atom": -0.18, "structure_is_from": "the Materials Project"}, {"formula": "ZrZn12", "space_group": "I4/mmm", "share_of_atoms": 0.048, "formation_energy_eV_per_atom": -0.151, "structure_is_from": "Alexandria"}], "energy_above_that_mixture_meV_per_atom": 19}, "notes_on_the_results": {"notes": ["No lower state came from starting with parallel or opposed spins."]}, "run_times": {"relaxation_and_ground_state": ["The learned potential PET-MAD, first guess at the structure, which DFT may not use (13 atoms): 18 s on 4 vCPUs (Intel Xeon).", "r²SCAN single point, 2 runs (13 atoms): 22 s (192 k-points, light settings) and 23 s (48 k-points, spin-polarised) on 4 vCPUs (AMD EPYC).", "r²SCAN single point, 8 runs: from 12 s (13 atoms, 192 k-points, spin-polarised, light settings) to 43 s (26 atoms, 96 k-points, spin-polarised, light settings) on 16 vCPUs (AMD EPYC), summing to 3.2 min.", "r²SCAN relaxation (13 atoms, 240 k-points, 5 steps): 20 s on 16 vCPUs (AMD EPYC).", "r²SCAN single point with band energies (13 atoms, 240 k-points, bands at 338 k-points): 19 s on 16 vCPUs (AMD EPYC).", "r²SCAN single point with density of states (13 atoms, 108 k-points, 864-point k-mesh for the density of states): 16 s on 16 vCPUs (AMD EPYC).", "r²SCAN+SOC single point with density of states (13 atoms, 108 k-points, 864-point k-mesh for the density of states): 56 s on 16 vCPUs (AMD EPYC).", "Together these used 85 vCPU-minutes."]}}